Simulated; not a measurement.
{"material": "amorphous Zn₇₇In₁₃W₁₀ oxide", "family": "amorphous oxide semiconductors", "design": {"base": "Zn", "second": "In", "second_percent": 13, "third": "W", "third_percent": 10, "fourth": null, "fourth_percent": 0}, "nominal_atomic_percent": {"In": 5.74, "O": 55.85, "W": 4.42, "Zn": 34.0}, "method": "One cell of this glass, which learned potentials quenched from the melt and DFT then relaxed. One cell's values scatter about the glass's. Springs kept the hot anions from pairing. So fast a quench leaves more disorder than a real glass has, and the composition may really crystallise or unmix. VASP then calculated the cells in r²SCAN+rVV10 at one k-point, without spin. A cell counts as relaxed if no force is over 0.15 eV/Å. A learned potential proposes how the ions follow a strain or a field, and directions in which it slides are pinned. That can leave one cell's modulus a fifth too high. The moduli are Voigt's averages, an upper bound. Neighbours are counted within 1.32 times the cation's usual distance to its three nearest anions, and their means are over the cations. The mean bond length averages each kind of bond's median. The formation energy is from the elements' crystals and molecules, whose runs had their own cutoff and k-meshes, with no correction. The electrons' responses are plain r²SCAN's. ε∞ is from our DFT code, by perturbation theory on a 3×3×3 mesh, with the cells as VASP had relaxed them. The ions' part of κ is VASP's, with Born charges from a finite field at one k-point. The spectrum is VASP's, of independent electrons on a 3×3×3 mesh, with the empty bands raised by HSE06's shift. Tauc's line is fitted where α is 30,000 to 200,000 per cm, and no gap is given where it ends well below the cells' lowest transitions. The index is at 633 nm, from our DFT code's ε∞, with that spectrum's dispersion.", "check_against_measurements": {"summary": "Against measurements on dense films and bulk glasses of oxides and oxynitrides, this method's mean error, and its root-mean-square error in a change, were: density 1% low and 5% (45 cases); Young's modulus 18% low and 21% (29 cases); index 1% high and 3% (34 cases); dielectric constant κ 3% low and 37% (76 cases); Tauc gap 13% low and 23% (31 cases, and 1 with no value). Over amorphous materials of all sorts, they were 1% high and 2% for 50 bond lengths, and 1% high and 13% for 53 coordination numbers. No formation energy or thermal conductivity was compared. Those cases had ε∞ from VASP's finite field at one k-point, so the index and κ with our DFT code's ε∞ haven't been compared with measurements.", "properties": {"density": {"bar": "met", "least_change_taken_as_resolved": "12%"}, "Young's modulus": {"bar": "missed, with an error in a change of 21% (23% among films), against a bar of 11% and 64% for predicting no change", "least_change_taken_as_resolved": "26%"}, "refractive index": {"bar": "missed, with an error in a change of 4.1% among films, against a bar of 3.5% and 19% for predicting no change", "least_change_taken_as_resolved": "7%"}, "dielectric constant κ": {"bar": "missed, with an error in a change of 37% (45% among films), against a bar of 15% and 90% for predicting no change", "least_change_taken_as_resolved": "57%"}, "mean bond length": {"bar": "missed, with an error in a change of 2.7% among films, against a bar of 2% and 22% for predicting no change", "least_change_taken_as_resolved": "4%"}, "mean coordination number": {"bar": "missed, with an error in a change of 13% (15% among films), against a bar of 10% and 69% for predicting no change", "least_change_taken_as_resolved": "17%"}}}, "atoms_in_the_cell": {"In": 6, "O": 55, "W": 4, "Zn": 34}, "density_g_per_cm3": 6.21, "youngs_modulus_gpa": 93.638, "mean_coordination": 4.477, "mean_bond_length_angstrom": 2.009, "formation_energy_ev_per_atom": -1.699, "static_dielectric_constant": 16.542, "refractive_index": 2.158, "bulk_modulus_gpa": 103.891, "shear_modulus_gpa": 34.686, "electronic_dielectric_constant": 4.404, "hse06_gap_between_levels_at_gamma_ev": 2.786, "failures": [], "structure_from_the_learned_potential": {"cubic_cell_side_angstrom": 10.695, "positions_angstrom": {"In": [[0.18, 3.448, 0.653], [4.238, 9.568, 0.205], [8.644, 9.485, 7.993], [4.046, 2.226, 0.037], [6.408, 0.617, 5.454], [0.515, 7.928, 6.443]], "O": [[2.532, 8.288, 5.655], [2.961, 4.962, 4.345], [5.909, 0.61, 3.414], [1.252, 4.872, 10.221], [8.092, 2.571, 2.729], [10.165, 4.588, 8.208], [4.007, 8.907, 7.775], [9.887, 7.35, 0.101], [10.49, 1.491, 1.291], [4.999, 0.494, 9.735], [2.066, 3.618, 6.811], [0.393, 10.019, 6.593], [2.265, 9.702, 9.881], [7.914, 5.154, 5.761], [5.968, 7.446, 6.918], [1.642, 2.501, 4.008], [0.422, 2.105, 9.38], [1.046, 7.54, 8.681], [8.921, 5.47, 3.081], [5.491, 1.259, 7.157], [9.123, 7.626, 6.927], [0.531, 5.913, 5.713], [7.41, 2.603, 5.263], [3.592, 3.281, 8.992], [7.416, 3.122, 8.512], [1.087, 4.861, 2.448], [9.894, 3.667, 4.579], [5.897, 2.94, 0.631], [10.558, 7.935, 4.18], [10.266, 1.929, 6.776], [7.266, 8.07, 4.092], [3.966, 5.63, 1.795], [4.26, 2.915, 3.185], [3.556, 6.353, 7.313], [8.986, 4.253, 0.238], [8.075, 10.189, 6.021], [4.72, 6.899, 4.66], [1.879, 7.493, 0.653], [5.0, 4.048, 6.469], [8.461, 0.739, 8.911], [7.307, 8.707, 9.341], [5.968, 5.448, 9.47], [4.887, 9.621, 5.316], [9.819, 10.643, 3.837], [7.093, 6.861, 1.168], [2.339, 2.968, 1.295], [4.744, 8.92, 2.217], [7.996, 9.95, 1.582], [0.541, 9.662, 1.332], [10.257, 9.661, 9.463], [2.199, 10.503, 3.647], [6.485, 4.683, 3.58], [3.445, 0.556, 1.284], [2.678, 0.851, 7.02], [4.48, 7.648, 10.125]], "W": [[8.195, 3.823, 4.062], [0.856, 8.72, 10.49], [2.616, 3.65, 3.103], [4.354, 8.1, 6.119]], "Zn": [[4.143, 0.08, 8.029], [6.858, 3.765, 6.84], [4.957, 4.905, 4.764], [5.347, 6.119, 0.509], [2.333, 5.419, 6.191], [0.067, 5.992, 3.763], [6.582, 9.449, 2.743], [1.551, 3.679, 8.684], [7.135, 6.472, 3.057], [6.107, 7.352, 8.889], [2.993, 7.49, 8.837], [9.342, 2.758, 8.314], [3.774, 2.557, 7.023], [9.739, 0.564, 5.631], [4.565, 4.882, 8.253], [10.54, 6.038, 9.4], [0.906, 0.851, 7.891], [4.059, 10.633, 3.137], [8.965, 0.755, 2.311], [8.904, 8.989, 4.405], [2.248, 5.665, 0.934], [4.209, 7.2, 2.832], [0.653, 9.384, 3.28], [7.159, 3.986, 10.239], [1.585, 0.819, 1.851], [7.513, 7.123, 5.862], [9.85, 0.746, 10.256], [8.894, 5.934, 1.097], [6.043, 2.372, 2.436], [2.128, 10.397, 5.567], [0.654, 3.068, 5.695], [8.142, 8.495, 0.342], [9.578, 5.467, 6.682], [6.629, 1.298, 8.855]]}}, "structure_relaxed_by_dft": {"cubic_cell_side_angstrom": 10.658, "positions_angstrom": {"In": [[0.193, 3.455, 0.652], [4.201, 9.525, 0.209], [8.648, 9.463, 7.953], [4.023, 2.214, 0.033], [6.382, 0.614, 5.435], [0.516, 7.882, 6.428]], "O": [[2.508, 8.259, 5.637], [2.957, 4.967, 4.312], [5.9, 0.593, 3.396], [1.256, 4.869, 10.162], [8.054, 2.572, 2.683], [10.136, 4.544, 8.18], [4.007, 8.877, 7.76], [9.861, 7.353, 0.103], [10.449, 1.515, 1.313], [4.987, 0.484, 9.719], [2.08, 3.597, 6.772], [0.352, 9.965, 6.597], [2.254, 9.657, 9.837], [7.881, 5.125, 5.722], [5.946, 7.41, 6.895], [1.646, 2.502, 3.988], [0.453, 2.091, 9.374], [1.031, 7.503, 8.647], [8.884, 5.459, 3.077], [5.467, 1.258, 7.134], [9.094, 7.573, 6.923], [0.524, 5.873, 5.701], [7.381, 2.577, 5.229], [3.585, 3.267, 8.959], [7.388, 3.111, 8.486], [1.086, 4.847, 2.417], [9.869, 3.625, 4.533], [5.885, 2.915, 0.602], [10.519, 7.903, 4.17], [10.242, 1.922, 6.767], [7.241, 8.051, 4.083], [3.965, 5.564, 1.795], [4.255, 2.875, 3.167], [3.548, 6.339, 7.282], [8.978, 4.272, 0.221], [8.045, 10.146, 5.998], [4.713, 6.886, 4.633], [1.888, 7.482, 0.696], [4.98, 4.031, 6.444], [8.439, 0.749, 8.893], [7.291, 8.694, 9.282], [5.964, 5.429, 9.433], [4.862, 9.596, 5.288], [9.79, 10.619, 3.825], [7.068, 6.858, 1.158], [2.339, 2.966, 1.267], [4.707, 8.869, 2.206], [7.966, 9.934, 1.575], [0.535, 9.651, 1.341], [10.238, 9.651, 9.425], [2.191, 10.471, 3.649], [6.452, 4.664, 3.542], [3.431, 0.551, 1.289], [2.653, 0.843, 7.01], [4.461, 7.61, 10.099]], "W": [[8.163, 3.813, 4.03], [0.834, 8.682, 10.475], [2.626, 3.648, 3.07], [4.337, 8.068, 6.1]], "Zn": [[4.122, 0.081, 8.014], [6.836, 3.731, 6.811], [4.955, 4.904, 4.761], [5.326, 6.09, 0.505], [2.337, 5.396, 6.157], [0.075, 5.962, 3.747], [6.545, 9.404, 2.724], [1.544, 3.671, 8.63], [7.079, 6.461, 3.049], [6.09, 7.329, 8.857], [2.972, 7.471, 8.813], [9.303, 2.725, 8.301], [3.768, 2.533, 6.986], [9.695, 0.591, 5.605], [4.551, 4.868, 8.231], [10.485, 6.013, 9.361], [0.892, 0.812, 7.899], [4.046, 10.589, 3.145], [8.917, 0.779, 2.316], [8.873, 8.971, 4.382], [2.274, 5.645, 0.889], [4.135, 7.16, 2.819], [0.665, 9.342, 3.274], [7.154, 3.985, 10.209], [1.574, 0.831, 1.856], [7.491, 7.1, 5.839], [9.813, 0.755, 10.253], [8.867, 5.938, 1.112], [6.025, 2.344, 2.405], [2.098, 10.362, 5.562], [0.655, 3.062, 5.667], [8.099, 8.494, 0.329], [9.53, 5.434, 6.67], [6.601, 1.295, 8.857]]}}, "run_times": ["r²SCAN response to a field in our DFT code, 4 runs (99 to 103 atoms): 30 to 35 s each on one H100."]}